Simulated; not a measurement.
{"formula": "Cr2SiB2", "space_group": "Cmmm", "property": "optical response and colour of a metal", "method": {"name": "r²SCAN", "program": "dft", "known_error": "In our tests on 21 metals, its reflectance near 633 nm missed the measured one by 4 percentage points in the median, but by 19 to 28 in copper, TiN and AuAl₂, and in an earlier test by 38 in VN."}, "notes": ["The spectrum is that of independent particles, without local fields or spin–orbit coupling. The free electrons' damping isn't calculated, but taken as 0.1 eV. The transitions between bands are smeared by 0.1 eV, and their lifetimes, which would smooth peaks and dips, are left out.", "A reflectance is a flat surface's at normal incidence, and the colour is that of its mirror reflection in daylight. They and ε are means over polarisations. The film is free-standing and has that mean ε, and the sunlight is AM1.5G. The sphere is far smaller than the wavelength, and a value for a range is a mean over photon energy.", "The lowest plasmon is taken as the first energy at which ε₁ rises through zero with an ε₂ under 2, or under 5 if that zero is sharp.", "The remaining notes are on the crystal's structure and ground state.", "r²SCAN puts the magnetic metals Cr, Fe and Co too low in energy beside many of their compounds, so one that has been made can seem unstable, most of all where that element is among its competing phases."], "structure": {"cell": {"a": 2.899, "b": 10.392, "c": 2.903}, "sites": [["Cr", "4i", 0, 0.1389, 0], ["Si", "2c", 0.5, 0, 0.5], ["B", "4j", 0, 0.2957, 0.5]], "relaxed_in": "r²SCAN", "starting_structure": "a calculated one, made by putting other elements into a structure from the Materials Project or the Crystallography Open Database and relaxing it with the learned potential PET-OMat"}, "values": {"unscreened_plasma_energy_of_free_electrons_eV": 3.13, "least_unscreened_plasma_energy_over_polarisations_eV": 2.39, "polarisation_of_plasmon_and_onset": "along c", "lowest_plasmon_eV": null, "interband_onset_eV": null, "reflectance_percent": {"450 nm": 54, "550 nm": 57, "633 nm": 57, "650 nm": 56}, "permittivity_at_633_nm": {"ε1": 13, "ε2": 33}, "interband_ε2": {"0.5 eV": 21, "0.75 eV": 20, "1 eV": 22, "1.25 eV": 17, "1.5 eV": 20, "2 eV": 33, "3 eV": 12, "5 eV": 9.9}, "colour_CIELAB": {"L*": 80, "a*": -1, "b*": 4, "C*": 4}, "sunlight_absorbed_by_an_opaque_piece_percent": 47, "daylight_through_a_10_nm_film_percent": 15, "width_of_hyperbolic_range_eV": 0.0, "absorption_of_a_small_sphere_in_water_um2_per_um3": {"400 to 700 nm": 12, "700 to 1350 nm": 3.4}, "mean_interband_ε2_from_800_to_2500_nm": 20}, "ground_state": {"method": "r²SCAN", "program": "dft", "energy_above_hull_meV_per_atom": 30, "magnetic_order": "none"}, "notes_on_the_results": {"notes": ["The free electrons' plasma energy is 3.13 eV (2.4 along a, 2.7 along b and 4.1 along c). The plasmon is given for light polarised along c, where the crystal conducts best. That polarisation's ε₁ first rises through zero at 0.75 eV, but with an ε₂ of 24 that is too damped to count as a plasmon. That polarisation has no plasmon up to 24 eV.", "Up to 8 eV, the mean ε₂ of the transitions between bands has local peaks of 33 at 2.0 eV, 14 at 4.2 eV and 15 at 5.6 eV. For light polarised along c, the ε₂ of the transitions between bands is already over 1 at 0.3 eV, the lowest energy that is looked at, so no onset is given.", "At 633 nm, by axis, ε is 11 + 43i along a, 12 + 33i along b and 18 + 24i along c. Depending on the polarisation, it reflects 62% along a, 57% along b and 52% along c, a contrast of 11 points by the unrounded values.", "Between 0.5 and 5 eV, a small sphere of it in water absorbs with its most prominent peak at 3.38 eV, where its cross-section for each volume is 28 μm² per μm³ and ε is 1.8 + 8.1i for the polarisation that absorbs most. The sphere's plasmon needs ε₁ near −3.5 and a small ε₂.", "From 6.14 eV to 8 eV, the highest that is looked at, ε₁ is negative for one polarisation and positive for another, and that is the widest of several such stretches. But to count as hyperbolic it has to be larger in size than ε₂ in both, and no such range is 0.05 eV wide. Within that stretch it comes nearest at 7.36 eV, where ε is −2.9 + 9.9i along a, 3.7 + 12i along b and −0.55 + 12i along c."]}, "run_times": {"this_property": ["r²SCAN single point with independent-particle optics (5 atoms, 1,350 k-points, 675-point k-mesh for the optics, 47 bands, k·p interpolation between the k-points): 28 s on 4 vCPUs (AMD EPYC)."]}}